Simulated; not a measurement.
{"formula": "Y3Ni4Ga2", "space_group": "C2/m", "property": "relaxed structure and formation energy", "method": {"name": "r²SCAN", "program": "dft", "known_error": "On alloys and other crystals with few anions or none in our tests, it missed measured formation enthalpies by 0.05 eV per atom and volumes by 1.5% on average. Its competing phases and elements may have used any of our builds. Put on one zero, their energies agreed within 0.13 meV per atom in nine of ten, but about one magnetic run in fifty ended in another state."}, "notes": ["A learned potential took the relaxation's first steps, and DFT finished it. No distortion of lower symmetry was looked for, except any that an order of spins or orbitals brings, so the crystal may be unstable against one.", "The hull is built from a list of measured and predicted phases of these elements, in the same method. Most of those were relaxed by a learned potential and then loosely by DFT, which in a few left the potential's cell as it was.", "In our tests the cohesive energies of 22 transition metals missed by 0.4 eV per atom on average, and a compound carries its elements' errors in proportion.", "The states at the Fermi level are averaged over about 0.1 eV.", "A label such as Y1 counts that element's sites, in the structure's order.", "The formation energy is relative to hcp Y (ferromagnetic in r²SCAN, unlike the real metal; the moments lower that metal by about 40 meV per Y atom), ferromagnetic fcc Ni and α-Ga.", "Our list of phases has no other structure of this formula, so none was compared."], "structure": {"cell": {"a": 9.705, "b": 4.093, "c": 8.088, "beta": 98.61}, "sites": [["Y", "2a", 0, 0, 0], ["Y", "4i", 0.3759, 0, 0.6198], ["Ni", "4i", 0.0837, 0, 0.6345], ["Ni", "4i", 0.2658, 0, 0.9146], ["Ga", "4i", 0.3204, 0, 0.2178]], "relaxed_in": "r²SCAN", "before_relaxation": {"source": "a calculated one from the Open Quantum Materials Database", "space_group": "C2/m", "cell": {"a": 9.772, "b": 4.12, "c": 8.149, "beta": 98.18}, "sites": [["Y", "2a", 0, 0, 0], ["Y", "4i", 0.3749, 0, 0.6195], ["Ni", "4i", 0.0823, 0, 0.6334], ["Ni", "4i", 0.267, 0, 0.9147], ["Ga", "4i", 0.3218, 0, 0.2188]]}}, "values": {"formation_energy_eV_per_atom": -0.555, "energy_above_hull_meV_per_atom": 9, "cohesive_energy_eV_per_atom": 4.63, "band_gap_eV": 0.0, "states_at_fermi_level_per_eV_per_atom": 0.59, "unenhanced_sommerfeld_coefficient_mJ_per_K2_per_mol_of_atoms": 1.38, "density_g_per_cm3": 6.7, "volume_Å3_per_atom": 17.64, "magnetic_order": "none", "dimensions_of_bonding": 3, "is_polar": false, "nearest_neighbours_Å": {"Ni–Ga": 2.4, "Y–Ni": 2.75}, "neighbours": {"Y1": "8 Ni (2 at 2.77, 4 at 3.06 and 2 at 3.18 Å) and 6 Ga (2 at 3.34 and 4 at 3.35 Å)", "Y2": "6 Ni (1 at 2.75, 3 at 2.86 and 2 at 2.97 Å), 4 Ga (1 at 3.04 and 3 at 3.21 Å) and 3 Y (1 at 3.31 and 2 at 3.53 Å)", "Ni1": "2 Ga at 2.48 Å, 2 Ni at 2.51 and 2.66 Å and 6 Y (3 at 2.86, 2 at 2.97 and 1 at 3.18 Å)", "Ni2": "3 Ga (2 at 2.40 and 1 at 2.43 Å), 3 Ni (2 at 2.51 and 1 at 2.66 Å) and 4 Y (1 at 2.75, 1 at 2.77 and 2 at 3.06 Å)", "Ga": "5 Ni (2 at 2.40, 1 at 2.43 and 2 at 2.48 Å) and 7 Y at 3.04 to 3.35 Å [icosahedron]"}, "lowest_mixture_of_other_formulas": [{"formula": "Y3Ni6Ga2", "space_group": "Im-3m", "share_of_atoms": 0.407, "formation_energy_eV_per_atom": -0.524, "structure_is_from": "the Materials Project"}, {"formula": "Y2Ni2Ga", "space_group": "Immm", "share_of_atoms": 0.37, "formation_energy_eV_per_atom": -0.554, "structure_is_from": "the Materials Project"}, {"formula": "YNiGa", "space_group": "Pnma", "share_of_atoms": 0.222, "formation_energy_eV_per_atom": -0.658, "structure_is_from": "the Materials Project"}], "energy_above_that_mixture_meV_per_atom": 9}, "notes_on_the_results": {"notes": ["The relaxed crystal is itself among the listed phases, one built by analogy with a form of La₃Ni₄Ga₂.", "No lower state came from starting with parallel or opposed spins."]}, "run_times": {"relaxation_and_ground_state": ["The learned potential PET-OMat, first guess at the structure, which DFT may not use (9 atoms): 13 s on 4 vCPUs (Intel Xeon).", "r²SCAN single point, 4 runs (9 atoms): from 13 s (225 k-points, light settings) to 18 s (72 k-points, spin-polarised) on 4 vCPUs (AMD EPYC), summing to 60 s.", "r²SCAN single point, 9 runs: from 8 s (9 atoms, 225 k-points, spin-polarised, light settings) to 28 s (18 atoms, 120 k-points, spin-polarised, light settings) on 16 vCPUs (AMD EPYC), summing to 2.3 min.", "r²SCAN relaxation (9 atoms, 240 k-points, 4 steps): 10 s on 16 vCPUs (AMD EPYC).", "r²SCAN single point with band energies (9 atoms, 300 k-points, bands at 424 k-points): 13 s on 16 vCPUs (AMD EPYC).", "Together these used 48 vCPU-minutes."]}}